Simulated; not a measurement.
{"formula": "MoP2O7", "space_group": "C2", "property": "electric field gradients and quadrupole couplings", "method": {"name": "r²SCAN+U (U = 2.7 eV on Mo)", "program": "dft", "known_error": "In our tests on 74 crystals, none a known magnet or with a U, 83 quadrupole couplings lay typically 10% from the measured ones, but small ones can be far off, and in four salts with nearly degenerate d orbitals Fe's Mössbauer splittings were mostly 1.6 to 3 times too large."}, "notes": ["The gradients are for atoms at rest. Vzz is the tensor's principal value of largest size. A coupling is the size of eQVzz/h, for the isotope's tabulated quadrupole moment Q (Stone, IAEA, INDC(NDS)-0833, 2021). A site's number counts its element's sites in the structure's order.", "The gradients are those of the magnetic state, whose order, uneven filling of the orbitals or slight distortion can give a site a gradient or an asymmetry that the structure's symmetry forbids. Where it makes a site's atoms differ, the largest is given. An NQR line leaves out the hyperfine field of that order, which would split it.", "The remaining notes are on the crystal's structure and ground state.", "The gap in r²SCAN+U may be too narrow, but a U on Mo or W can also open a gap in a crystal that is really a metal.", "r²SCAN+U can choose the wrong magnetic order, or give one to a crystal that really has none."], "caution": "The crystal's structure or ground state is in some doubt; see the notes after the results.", "values": {"sites": {"Mo": {"Vzz_1e21_V_per_m2": -15.6, "asymmetry": 0.21, "isotope": "95Mo", "quadrupole_coupling_size_MHz": 8.32, "highest_NQR_line_MHz": 2.47}, "P": {"Vzz_1e21_V_per_m2": 4.56, "asymmetry": 0.46}, "O1": {"Vzz_1e21_V_per_m2": 13.6, "asymmetry": 0.46, "Vzz_axis": "at 25° to its shortest bond (to P)", "isotope": "17O", "quadrupole_coupling_size_MHz": 8.44, "highest_NQR_line_MHz": 2.44}, "O2": {"Vzz_1e21_V_per_m2": 11.1, "asymmetry": 0.23, "Vzz_axis": "towards a neighbouring P", "isotope": "17O", "quadrupole_coupling_size_MHz": 6.88, "highest_NQR_line_MHz": 2.04}, "O3": {"Vzz_1e21_V_per_m2": 10.1, "asymmetry": 0.3, "Vzz_axis": "at 14° to its shortest bond (to P)", "isotope": "17O", "quadrupole_coupling_size_MHz": 6.27, "highest_NQR_line_MHz": 1.85}, "O4": {"Vzz_1e21_V_per_m2": 10.1, "asymmetry": 0.5, "Vzz_axis": "at 12° to its shortest bond (to P)", "isotope": "17O", "quadrupole_coupling_size_MHz": 6.26, "highest_NQR_line_MHz": 1.8}}}, "structure": {"cell": {"a": 6.612, "b": 8.116, "c": 4.6, "beta": 101.83}, "sites": [["Mo", "2a", 0, 0, 0], ["P", "4c", 0.1996, 0.3441, 0.416], ["O", "2b", 0, 0.4267, 0.5], ["O", "4c", 0.1398, 0.1775, 0.2783], ["O", "4c", 0.1414, 0.8256, 0.2976], ["O", "4c", 0.2407, 0.9642, 0.8078]], "relaxed_in": "r²SCAN+U (U = 2.7 eV on Mo)", "starting_structure": "a calculated one from the Materials Project"}, "ground_state": {"method": "r²SCAN+U", "program": "dft", "energy_above_hull_meV_per_atom": 20, "magnetic_order": "antiferromagnetic"}, "notes_on_the_results": {"notes": ["By Löwdin's projections, O1's p orbital along the axis of Vzz holds 1.47 electrons, and the two across it 1.80 each on average; O2's p orbital along the axis of Vzz holds 1.53 electrons, and the two across it 1.79 each on average; O3's p orbital along the axis of Vzz holds 1.53 electrons, and the two across it 1.77 each on average. These counts move charge from anions to cations, so they compare only between sites with like neighbours, and to about 0.03 electron. In our tests such counts followed large changes of a gradient, but not always those of about 10%.", "The remaining notes are on the crystal's structure and ground state.", "The crystal lies 20 meV per atom above another structure of this formula, one from the Materials Project in space group P2_1.", "The electrons with a U may settle in several states, and this is the lowest that a search found in this cell."]}, "run_times": {"this_property": ["r²SCAN+U single point with electric field gradients (20 atoms, 180 k-points, spin-polarised): 17 s on 16 vCPUs (AMD EPYC).", "r²SCAN+U single point (20 atoms, 180 k-points, spin-polarised): 22 s on 16 vCPUs (AMD EPYC).", "Together these used 10 vCPU-minutes."]}}